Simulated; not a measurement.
{"formula": "GaSb", "space_group": "F-43m", "property": "relaxed structure and ground state", "method": {"name": "BEEF-vdW", "program": "VASP 6.6.1", "in_general": "The crystal is relaxed with density functional theory in VASP, a plane-wave PAW code, using BEEF-vdW, a nonlocal van der Waals functional that was trained on molecules, solids and surfaces, with spin. DFT starts from a learned potential's guess (PET-MAD or PET-OMat) where that lies near the starting structure, and from the starting structure too where the guess goes far. A few collinear magnetic orders are tried wherever a moment survives, and the relaxation keeps the starting symmetry unless such an order lowers it. All this is at 0 K, for perfectly ordered crystals, without zero-point energy, spin–orbit coupling or a Hubbard U. VASP gives the energies, forces and stresses, and our own optimiser moves the atoms and the cell, with the stress corrected for the finite cutoff."}, "values": {"volume_Å3_per_atom": 30.84, "density_g_per_cm3": 5.16, "formation_energy_eV_per_atom": -0.176, "band_gap_eV": 0.0, "magnetic_order": "none"}, "structure": {"cell": {"a": 6.272}, "sites": [["Ga", "4a", 0, 0, 0], ["Sb", "4c", 0.25, 0.25, 0.25]], "relaxed_in": "BEEF-vdW", "starting_structure": "a calculated one from the Materials Project", "before_relaxation": {"space_group": "F-43m", "cell": {"a": 6.137}, "sites": [["Ga", "4a", 0, 0, 0], ["Sb", "4c", 0.25, 0.25, 0.25]]}}, "notes_on_the_results": {"notes": ["Relaxed GaSb: space group F-43m, 2 atoms in the primitive cell, 30.84 Å³ per atom, 5.16 g/cm³", "Neighbours: Ga has 4 Sb at 2.72 Å [tetrahedron]. Sb has 4 Ga at 2.72 Å [tetrahedron].", "Formation energy: −0.176 eV per atom, from α-Ga (space group Cmce) and rhombohedral Sb (space group R-3m).", "Magnetism: no moments survive from a start with parallel spins.", "Band gap (BEEF-vdW): none, or under 0.05 eV, as the valence and conduction bands touch or nearly do. The density of states at the Fermi level, averaged over about 0.1 eV, is under 0.02 per eV per atom."]}, "run_times": {"this_calculation": ["VASP, BEEF-vdW single point (2 atoms, 4×4×4 k-mesh, spin-polarised, light settings): 14 s on 16 vCPUs (AMD EPYC).", "The learned potential PET-OMat, finite-difference Hessian to precondition DFT's relaxation, 2 runs (2 atoms): 8 to 10 s each on 4 vCPUs.", "VASP, BEEF-vdW relaxation, 2 runs (2 atoms): 33 s (9×9×9 k-mesh, 2 steps) and 69 s (12×12×12 k-mesh, 3 steps) on 16 vCPUs (AMD EPYC).", "VASP, BEEF-vdW single point with band energies (2 atoms, 9×9×9 k-mesh, bands at 320 k-points): 42 s on 16 vCPUs (AMD EPYC).", "Together these used 43 vCPU-minutes."]}}